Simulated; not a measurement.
{"formula": "Sc4IrCu2Al", "space_group": "R-3m", "property": "relaxed structure and formation energy", "method": {"name": "r²SCAN", "program": "dft", "known_error": "On alloys and other crystals with few anions or none in our tests, it missed measured formation enthalpies by 0.05 eV per atom and volumes by 1.5% on average. Its competing phases and elements may have used any of our builds. Put on one zero, their energies agreed within 0.13 meV per atom in nine of ten, but about one magnetic run in fifty ended in another state."}, "notes": ["A learned potential took the relaxation's first steps, and DFT finished it. No distortion of lower symmetry was looked for, except any that an order of spins or orbitals brings, so the crystal may be unstable against one.", "The values with spin–orbit coupling rest on a further run, with no atom moved. All the others leave it out.", "The hull is built from a list of measured and predicted phases of these elements, in the same method. Most of those were relaxed by a learned potential and then loosely by DFT, which in a few left the potential's cell as it was.", "In our tests the cohesive energies of 22 transition metals missed by 0.4 eV per atom on average, and a compound carries its elements' errors in proportion.", "The states at the Fermi level are averaged over about 0.1 eV.", "A label such as Sc1 counts that element's sites, in the structure's order.", "The formation energy is relative to hcp Sc (ferromagnetic in r²SCAN, unlike the real metal; the moments lower that metal by about 40 meV per Sc atom), fcc Ir, fcc Cu and fcc Al.", "Our list of phases has no other structure of this formula, so none was compared."], "structure": {"cell": {"a": 4.619, "c": 22.794}, "sites": [["Sc", "6c", 0, 0, 0.1185], ["Sc", "6c", 0, 0, 0.3702], ["Ir", "3a", 0, 0, 0], ["Cu", "6c", 0, 0, 0.241], ["Al", "3b", 0, 0, 0.5]], "relaxed_in": "r²SCAN", "before_relaxation": {"source": "a calculated one from the Alexandria database", "space_group": "R-3m", "cell": {"a": 4.647, "c": 22.887}, "sites": [["Sc", "6c", 0, 0, 0.1188], ["Sc", "6c", 0, 0, 0.3705], ["Ir", "3a", 0, 0, 0], ["Cu", "6c", 0, 0, 0.2411], ["Al", "3b", 0, 0, 0.5]]}}, "values": {"formation_energy_eV_per_atom": -0.57, "energy_above_hull_meV_per_atom": 14, "cohesive_energy_eV_per_atom": 4.9, "band_gap_eV": 0.0, "states_at_fermi_level_per_eV_per_atom": 0.56, "unenhanced_sommerfeld_coefficient_mJ_per_K2_per_mol_of_atoms": 1.32, "density_g_per_cm3": 6.22, "volume_Å3_per_atom": 17.55, "magnetic_order": "none", "formation_energy_with_spin_orbit_eV_per_atom": -0.567, "band_gap_with_spin_orbit_eV": 0.0, "states_at_fermi_level_with_spin_orbit_per_eV_per_atom": 0.54, "dimensions_of_bonding": 3, "is_polar": false, "nearest_neighbours_Å": {"Sc–Ir": 2.7, "Sc–Cu": 2.73, "Sc–Al": 2.88}, "neighbours": {"Sc1": "1 Ir at 2.70 Å, 4 Cu (3 at 2.73 and 1 at 2.79 Å), 3 Al at 2.88 Å and 6 Sc (3 at 3.25 and 3 at 3.46 Å)", "Sc2": "3 Ir at 2.80 Å, 4 Cu at 2.95 Å, 1 Al at 2.96 Å and 6 Sc (3 at 3.15 and 3 at 3.25 Å)", "Ir": "8 Sc (2 at 2.70 and 6 at 2.80 Å) [cube]", "Cu": "8 Sc (3 at 2.73, 1 at 2.79 and 4 at 2.95 Å) and 3 Al at 3.16 Å", "Al": "8 Sc (6 at 2.88 and 2 at 2.96 Å) and 6 Cu at 3.16 Å"}, "shortest_distances_of_other_pairs_Å": {"Ir–Cu": 3.4}, "lowest_mixture_of_other_formulas": [{"formula": "ScCuAl", "space_group": "P-62m", "share_of_atoms": 0.375, "formation_energy_eV_per_atom": -0.493, "structure_is_by_analogy": true}, {"formula": "Sc11Ir4", "space_group": "Fm-3m", "share_of_atoms": 0.268, "formation_energy_eV_per_atom": -0.746, "structure_is_from": "the Materials Project"}, {"formula": "Sc3IrCu2", "space_group": "P-3m1", "share_of_atoms": 0.214, "formation_energy_eV_per_atom": -0.589, "structure_is_from": "Alexandria"}, {"formula": "Sc4IrCu3", "space_group": "R-3m", "share_of_atoms": 0.143, "formation_energy_eV_per_atom": -0.511, "structure_is_by_analogy": true}], "energy_above_that_mixture_meV_per_atom": 14}, "notes_on_the_results": {"notes": ["No lower state came from starting with parallel spins."]}, "run_times": {"relaxation_and_ground_state": ["The learned potential PET-MAD, first guess at the structure, which DFT may not use (8 atoms): 12 s on 4 vCPUs (AMD EPYC).", "r²SCAN single point, 5 runs (8 atoms): from 6 s (64 k-points, spin-polarised) to 17 s (784 k-points) on 4 vCPUs (AMD EPYC), summing to 52 s.", "r²SCAN relaxation (8 atoms, 256 k-points, 5 steps): 21 s on 4 vCPUs (AMD EPYC).", "r²SCAN single point with band energies (8 atoms, 392 k-points, bands at 154 k-points): 23 s on 4 vCPUs (AMD EPYC).", "r²SCAN single point with density of states (8 atoms, 196 k-points, 1,568-point k-mesh for the density of states): 12 s on 4 vCPUs (AMD EPYC).", "r²SCAN+SOC single point with density of states (8 atoms, 196 k-points, 1,568-point k-mesh for the density of states): 17 s on 16 vCPUs (AMD EPYC).", "Together these used 13 vCPU-minutes."]}}